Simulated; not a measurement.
{"material": "Ti₅Si₃ on CdZnTe₂(001)", "family": "semiconductors under one contact", "design": {"semiconductor": "CdZnTe2", "face": "(001)", "contact": "Ti5Si3"}, "name": "Ti₅Si₃ on CdZnTe₂(001)", "semiconductor": "CdZnTe2", "semiconductor_face": "(001)", "contact": "Ti5Si3", "contact_structure": "Mn₅Si₃ type", "contact_space_group": "P6_3/mcm", "spin": "none, so any magnetic order is left out", "terminating_element": null, "segregated_element": null, "method": "Periodic cells of alternating semiconductor and contact, each with two interfaces and its own orientation of the contact, which takes the strain. The learned potential PET-MAD chose each cell's endings and arrangement. Our DFT code then relaxed all but the semiconductor's middle in r²SCAN (PAW, 480 eV). A barrier joins r²SCAN's Fermi level to the bulk's HSE06 band edges through the electrostatic potential in that middle, with spin–orbit coupling in the valence edge. It and the interface energy are means of the cell's two interfaces. The interface energy is against the bulk semiconductor and the strained contact, whose strain energy is the learned potential's, at the chemical potentials given, which are in the middle of any range that is left free, and against the pure element for any added atoms. That with no reservoir has each cell at the potentials that favour it least, of those that the two crystals allow with the difference between the two mixed elements held as given. A relaxation has settled once its forces are under 0.12 eV/Å and the next step promises under 0.03 eV, or once they are under 0.35 eV/Å and two steps have gained under 0.03 eV.", "check_against_measurements": {"summary": "The calculated electron barriers were compared with 84 published values, for cleanly laid metals and a few silicides on 16 semiconductors, and their difference between two semiconductors under one contact was 0.42 eV off (root mean square), or 0.38 eV without two partly finished cases. Diamond, SiC, GaN and ZnO were then set aside, as their barriers had been 0.6 to 1.2 eV off in separate checks of changing the contact, and on the other eleven it was 0.30 eV off, against 0.58 eV for predicting none, with barriers that were 0.16 eV too low on average, and nearly 0.4 eV on ZnS, ZnTe and CdTe. The difference between two contacts on one III–V crystal was worse than predicting none, and so was that between two nitrides or other such compounds on Si or Ge. On Ge, counting a later comparison, six of the seven contacts that were calculated under 0.35 eV measure 0.49 to 0.60. The ordered alloys, InAs, GaSb, AlSb, AlP, BP, BAs, BeTe, CdSe, the polar faces of CdS, compound contacts on any of these but Si and Ge, hole barriers, interface energies and the effect of changing the face are unchecked.", "properties": {"electron barrier": {"bar": "missed, with an error in a change of 0.42 eV, against a bar of 0.40 and 1.50 for predicting no change, once two partly finished cases are counted", "least_change_taken_as_resolved": "0.45 eV"}}, "failed": {"a barrier's change between two contacts on one III–V crystal": "an error in a change of 0.22 eV, against a bar of 0.40 and 0.17 for predicting no change", "a barrier's change between two nitrides or other such compounds on Si or Ge": "an error in a change of 0.36 eV, against a bar of 0.40 and 0.26 for predicting no change"}}, "notes": ["with one cell, the barrier is that of the arrangement found, and another search could give a different one", "every interface is clean and at 0 K; the search lets the outer 3 to 4 Å of each crystal mix, which for a reactive metal can take up most or all of the contact, as that may be only 11 Å thick", "the search is short and can miss the lowest arrangement, and the barriers have no image lowering or band bending", "the k-mesh is shifted to leave out the zone's centre, so states at a band's very edge aren't sampled; a negative barrier means that the Fermi level lies in the band, and its size is rough", "VASP supplied the band edges' small steps from the k-mesh to the true extrema, and the spin–orbit shift", "the two mixed elements' chemical potentials differ as the energies of formation of CdTe and ZnTe do, or as nearly as the contact allows", "CdZnTe₂ is an ordered crystal, which stands for the alloy with equal parts", "a parent compound's calculated gap is 0.2 to 0.4 eV too narrow, so this crystal's is probably narrower than the real alloy's"], "caution": "Some of these results are doubtful; see the notes after them.", "electron_barrier_eV": 0.95, "hole_barrier_eV": 0.52, "hse06_band_gap_eV": 1.48, "interface_energy_J_per_m2": 0.72, "interface_energy_with_no_reservoir_J_per_m2": 1.47, "values_are": "means over the cells", "cells_without_a_result": 0, "barrier_standard_error_eV": 0.23, "barrier_standard_error_is": "from the difference between a cell's two interfaces", "chemical_potentials_against_the_elements_eV": {"Cd": -0.56, "Zn": -0.56, "Te": -0.56, "Ti": -0.65, "Si": -1.08}, "cells": [{"contact_face": "(11-21)", "contact_strains_percent": [-0.1, -2.0], "area_angstrom2": 79.8, "formula": "Cd16Si24Te36Ti48Zn16", "electron_barrier_eV": 0.95, "hole_barrier_eV": 0.52, "interface_energy_J_per_m2": 0.72, "rough_electron_barriers_at_the_semiconductors_upper_and_lower_faces_from_the_field_in_its_middle_eV": [1.18, 0.72], "depth_of_the_deepest_atom_whose_bonding_differs_from_the_bulks_angstrom": 3.4, "k_mesh": [4, 4, 1], "largest_force_eV_per_angstrom": 0.064, "relaxation_settled": true, "thickest_mixed_layer_angstrom": 0.0, "contact_atoms": 72, "contact_atoms_over_3.6_angstrom_from_the_semiconductors": 47, "structure_from_the_learned_potential": {"lattice_angstrom": [[8.936, 0.0, 0.0], [0.0, 8.936, 0.0], [2.125, 0.516, 40.661]], "species": ["Ti", "Ti", "Ti", "Ti", "Ti", "Ti", "Ti", "Si", "Si", "Si", "Ti", "Si", "Ti", "Ti", "Si", "Si", "Ti", "Ti", "Ti", "Ti", "Ti", "Ti", "Ti", "Te", "Te", "Te", "Te", "Cd", "Cd", "Cd", "Cd", "Te", "Te", "Te", "Te", "Zn", "Zn", "Zn", "Zn", "Te", "Te", "Te", "Te", "Cd", "Cd", "Cd", "Cd", "Te", "Te", "Te", "Te", "Zn", "Zn", "Zn", "Zn", "Te", "Te", "Te", "Te", "Cd", "Cd", "Cd", "Cd", "Te", "Te", "Te", "Te", "Zn", "Zn", "Zn", "Zn", "Te", "Te", "Te", "Te", "Cd", "Cd", "Cd", "Cd", "Te", "Te", "Te", "Te", "Zn", "Zn", "Zn", "Zn", "Te", "Te", "Te", "Te", "Ti", "Ti", "Ti", "Ti", "Ti", "Ti", "Ti", "Ti", "Si", "Si", "Si", "Ti", "Ti", "Si", "Si", "Si", "Ti", "Ti", "Ti", "Ti", "Ti", "Ti", "Ti", "Ti", "Si", "Si", "Si", "Ti", "Ti", "Si", "Si", "Si", "Ti", "Ti", "Ti", "Ti", "Ti", "Ti", "Ti", "Ti", "Si", "Si", "Si", "Ti", "Ti", "Si", "Si", "Si", "Ti"], "cartesian_positions_angstrom": [[6.737, 3.945, -17.412], [4.509, 6.177, -17.409], [1.448, 6.947, -17.342], [7.519, 0.87, -17.339], [2.172, 3.919, -17.345], [4.468, 1.604, -17.322], [1.52, 0.948, -16.575], [8.766, 2.828, -16.101], [3.408, 8.203, -16.076], [8.578, 7.994, -15.8], [8.953, 5.382, -15.736], [6.382, 5.823, -15.726], [5.97, 8.391, -15.698], [4.483, 3.913, -15.699], [6.217, 2.08, -15.554], [2.644, 5.634, -15.549], [1.804, 3.242, -14.512], [3.914, 1.204, -14.444], [8.149, 1.002, -14.244], [1.582, 7.555, -14.231], [4.56, 6.453, -14.052], [6.977, 4.021, -14.044], [7.54, 6.907, -13.712], [0.471, 5.097, -12.944], [4.295, 3.784, -12.933], [5.804, 8.807, -12.841], [1.613, 0.986, -12.778], [7.422, 2.469, -11.657], [2.749, 6.848, -11.588], [6.576, 6.145, -11.059], [2.273, 1.968, -10.172], [0.072, 6.772, -9.503], [4.806, 2.178, -9.33], [4.423, 6.62, -9.282], [8.728, 2.326, -9.13], [-0.036, -0.099, -7.853], [0.006, 4.696, -7.844], [4.499, -0.032, -7.835], [4.466, 4.374, -7.827], [6.702, 8.936, -6.376], [6.702, 4.468, -6.376], [2.234, 0.0, -6.376], [2.234, 4.468, -6.376], [6.702, 6.702, -4.653], [6.702, 2.234, -4.653], [2.234, 6.702, -4.653], [2.234, 2.234, -4.653], [8.936, 6.702, -2.929], [0.0, 2.234, -2.929], [4.468, 6.702, -2.929], [4.468, 2.234, -2.929], [0.0, 0.0, -1.464], [0.0, 4.468, -1.464], [4.468, 0.0, -1.464], [4.468, 4.468, -1.464], [6.702, 8.936, 0.0], [6.702, 4.468, 0.0], [2.234, 0.0, 0.0], [2.234, 4.468, 0.0], [6.702, 6.702, 1.724], [6.702, 2.234, 1.724], [2.234, 6.702, 1.724], [2.234, 2.234, 1.724], [8.936, 6.702, 3.447], [0.0, 2.234, 3.447], [4.468, 6.702, 3.447], [4.468, 2.234, 3.447], [0.0, 0.0, 4.912], [0.0, 4.468, 4.912], [4.468, 0.0, 4.912], [4.468, 4.468, 4.912], [6.702, 8.936, 6.376], [6.702, 4.468, 6.376], [2.234, 0.0, 6.376], [2.234, 4.468, 6.376], [6.754, 6.666, 8.141], [6.364, 2.21, 8.108], [2.371, 6.665, 8.17], [2.374, 2.2, 8.078], [4.589, 7.449, 9.71], [-0.078, 2.128, 9.549], [4.328, 2.95, 9.87], [0.083, 6.378, 9.859], [0.086, 8.77, 10.651], [4.825, 6.375, 11.987], [0.128, 2.895, 12.004], [4.332, 2.158, 12.374], [2.353, 0.188, 12.394], [6.616, 4.309, 12.447], [7.236, 8.859, 12.882], [2.096, 5.16, 12.883], [0.452, 7.222, 13.617], [3.492, 7.293, 14.193], [0.514, 1.34, 14.209], [6.363, 6.43, 14.32], [8.642, 4.196, 14.338], [4.278, 4.197, 14.382], [6.279, 2.142, 14.44], [3.432, 1.272, 14.936], [1.873, 3.152, 15.375], [5.308, 8.622, 15.381], [1.555, 8.33, 15.672], [7.91, 8.759, 15.698], [1.992, 5.75, 15.702], [8.358, 6.194, 15.839], [8.076, 2.373, 16.197], [4.539, 5.922, 16.195], [6.479, 4.314, 16.607], [3.541, 3.54, 17.244], [5.715, 1.35, 17.259], [0.534, 4.315, 17.282], [6.487, 7.299, 17.284], [1.309, 1.325, 17.311], [3.486, 8.078, 17.321], [0.532, 7.293, 17.997], [2.47, 5.712, 18.325], [7.892, 0.296, 18.328], [7.579, 5.406, 18.719], [8.017, 2.84, 18.802], [5.013, 5.842, 18.797], [5.455, 3.279, 18.928], [5.152, 8.392, 19.252], [1.635, 2.981, 19.244], [3.571, 1.395, 19.565], [2.783, 7.363, 20.281], [0.605, 0.606, 20.282], [6.564, 1.377, 20.321], [3.554, 4.39, 20.319], [0.586, 5.157, 20.327], [7.335, 7.35, 20.331], [6.55, 4.372, 21.129], [8.497, 2.765, 21.379], [4.949, 6.326, 21.373], [4.654, 2.481, 21.72], [5.134, 8.868, 21.866], [2.105, 2.956, 21.857], [2.582, 0.404, 21.873], [2.214, 5.519, 22.257], [7.693, 0.044, 22.271], [0.672, 7.431, 22.655]]}, "structure_relaxed_in_r2scan": {"lattice_angstrom": [[8.936, 0.0, 0.0], [0.0, 8.936, 0.0], [2.142, 0.538, 40.66]], "species": ["Ti", "Ti", "Ti", "Ti", "Ti", "Ti", "Ti", "Si", "Si", "Si", "Ti", "Si", "Ti", "Ti", "Si", "Si", "Ti", "Ti", "Ti", "Ti", "Ti", "Ti", "Ti", "Te", "Te", "Te", "Te", "Cd", "Cd", "Cd", "Cd", "Te", "Te", "Te", "Te", "Zn", "Zn", "Zn", "Zn", "Te", "Te", "Te", "Te", "Cd", "Cd", "Cd", "Cd", "Te", "Te", "Te", "Te", "Zn", "Zn", "Zn", "Zn", "Te", "Te", "Te", "Te", "Cd", "Cd", "Cd", "Cd", "Te", "Te", "Te", "Te", "Zn", "Zn", "Zn", "Zn", "Te", "Te", "Te", "Te", "Cd", "Cd", "Cd", "Cd", "Te", "Te", "Te", "Te", "Zn", "Zn", "Zn", "Zn", "Te", "Te", "Te", "Te", "Ti", "Ti", "Ti", "Ti", "Ti", "Ti", "Ti", "Ti", "Si", "Si", "Si", "Ti", "Ti", "Si", "Si", "Si", "Ti", "Ti", "Ti", "Ti", "Ti", "Ti", "Ti", "Ti", "Si", "Si", "Si", "Ti", "Ti", "Si", "Si", "Si", "Ti", "Ti", "Ti", "Ti", "Ti", "Ti", "Ti", "Ti", "Si", "Si", "Si", "Ti", "Ti", "Si", "Si", "Si", "Ti"], "cartesian_positions_angstrom": [[6.746, 3.96, -17.425], [4.522, 6.191, -17.423], [1.453, 6.958, -17.338], [7.524, 0.876, -17.332], [2.182, 3.907, -17.332], [4.452, 1.614, -17.303], [1.498, 0.933, -16.58], [8.747, 2.818, -16.079], [3.395, 8.2, -16.061], [8.565, 7.98, -15.83], [8.96, 5.378, -15.769], [6.395, 5.841, -15.759], [5.964, 8.396, -15.735], [4.521, 3.955, -15.658], [6.232, 2.104, -15.532], [2.664, 5.647, -15.538], [1.818, 3.212, -14.534], [3.874, 1.21, -14.45], [8.215, 0.974, -14.264], [1.564, 7.605, -14.243], [4.602, 6.465, -14.042], [6.973, 4.072, -14.04], [7.555, 6.935, -13.76], [0.484, 5.104, -12.971], [4.319, 3.806, -12.908], [5.814, 8.839, -12.862], [1.62, 0.983, -12.728], [7.411, 2.505, -11.683], [2.795, 6.875, -11.626], [6.542, 6.086, -11.146], [2.271, 2.023, -10.12], [0.072, 6.755, -9.545], [4.824, 2.172, -9.326], [4.439, 6.615, -9.297], [8.706, 2.302, -9.135], [-0.036, -0.144, -7.861], [-0.004, 4.696, -7.858], [4.496, -0.029, -7.835], [4.464, 4.368, -7.823], [6.702, 8.936, -6.376], [6.702, 4.468, -6.376], [2.234, 0.0, -6.376], [2.234, 4.468, -6.376], [6.702, 6.702, -4.653], [6.702, 2.234, -4.653], [2.234, 6.702, -4.653], [2.234, 2.234, -4.653], [8.936, 6.702, -2.929], [0.0, 2.234, -2.929], [4.468, 6.702, -2.929], [4.468, 2.234, -2.929], [0.0, 0.0, -1.464], [0.0, 4.468, -1.464], [4.468, 0.0, -1.464], [4.468, 4.468, -1.464], [6.702, 8.936, 0.0], [6.702, 4.468, 0.0], [2.234, 0.0, 0.0], [2.234, 4.468, 0.0], [6.702, 6.702, 1.724], [6.702, 2.234, 1.724], [2.234, 6.702, 1.724], [2.234, 2.234, 1.724], [8.936, 6.702, 3.447], [0.0, 2.234, 3.447], [4.468, 6.702, 3.447], [4.468, 2.234, 3.447], [0.0, 0.0, 4.912], [0.0, 4.468, 4.912], [4.468, 0.0, 4.912], [4.468, 4.468, 4.912], [6.702, 8.936, 6.376], [6.702, 4.468, 6.376], [2.234, 0.0, 6.376], [2.234, 4.468, 6.376], [6.75, 6.666, 8.139], [6.363, 2.205, 8.11], [2.352, 6.667, 8.169], [2.365, 2.196, 8.08], [4.58, 7.456, 9.691], [-0.082, 2.176, 9.583], [4.324, 2.928, 9.877], [0.076, 6.375, 9.874], [0.084, 8.783, 10.611], [4.81, 6.461, 12.018], [0.074, 2.865, 12.069], [4.363, 2.152, 12.381], [2.327, 0.181, 12.441], [6.592, 4.336, 12.396], [7.214, 8.837, 12.857], [2.078, 5.143, 12.857], [0.412, 7.195, 13.616], [3.505, 7.279, 14.228], [0.497, 1.355, 14.246], [6.34, 6.391, 14.334], [8.577, 4.175, 14.354], [4.279, 4.22, 14.37], [6.307, 2.146, 14.415], [3.411, 1.254, 14.938], [1.897, 3.17, 15.353], [5.317, 8.652, 15.361], [1.545, 8.322, 15.686], [7.909, 8.75, 15.686], [1.977, 5.755, 15.69], [8.352, 6.192, 15.851], [8.04, 2.349, 16.223], [4.512, 5.895, 16.221], [6.48, 4.324, 16.593], [3.533, 3.539, 17.257], [5.704, 1.355, 17.266], [0.535, 4.302, 17.26], [6.471, 7.307, 17.261], [1.302, 1.33, 17.303], [3.486, 8.079, 17.314], [0.532, 7.303, 17.985], [2.473, 5.725, 18.319], [7.894, 0.308, 18.32], [7.597, 5.43, 18.708], [8.019, 2.861, 18.811], [5.028, 5.85, 18.802], [5.46, 3.29, 18.915], [5.147, 8.403, 19.246], [1.64, 2.98, 19.238], [3.592, 1.424, 19.572], [2.797, 7.372, 20.273], [0.604, 0.63, 20.276], [6.566, 1.392, 20.31], [3.561, 4.398, 20.306], [0.599, 5.167, 20.315], [7.342, 7.37, 20.318], [6.558, 4.388, 21.105], [8.495, 2.776, 21.394], [4.952, 6.335, 21.382], [4.664, 2.498, 21.731], [5.15, 8.887, 21.863], [2.114, 2.979, 21.855], [2.592, 0.422, 21.856], [2.243, 5.552, 22.229], [7.72, 0.081, 22.241], [0.682, 7.449, 22.637]]}}], "notes_on_the_results": {"notes": ["in cell 1 the two interfaces together are rich in the semiconductor's anions, as the search could choose among a face's endings and add atoms; a real contact with fewer to draw on could have another barrier", "the search could add or remove atoms at the chemical potentials given, as if from a reservoir, and the interface energy includes what that gained; had the two crystals been their only source, with pure elements left over or the alloy's proportions shifted, the same cells would give 1.47 J/m², or less if those elements reacted in turn", "along (001) this ordered alloy is a stack of pure planes, and the search tried only three of each face's four endings, so which parent compound's layer meets the contact, and a surplus of up to a plane, may come from that limit or from only a slight preference"]}, "run_times": ["structure search with the learned potential PET-MAD (140 atoms): 1,165 s on 16 vCPUs (AMD EPYC).", "r²SCAN relaxation in our DFT code (140 atoms): 449 s on 16 vCPUs (Intel Xeon).", "r²SCAN single point in our DFT code (140 atoms): 551 s on 60 vCPUs (AMD EPYC)."]}